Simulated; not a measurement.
{"formula": "RbEr2Cu3Se5", "space_group": "Cmcm", "property": "effective masses", "method": {"name": "r²SCAN without spin–orbit coupling or phonons, as the bare bands' conductivity masses, averaged over each edge's carriers at 300 K", "program": "Our DFT code and BoltzTraP2 26.3.1", "known_error": "We have no test with 4f electrons in the core, and in our tests against HSE06 with spin–orbit coupling, r²SCAN's mean masses were 8% off for the electrons of 12 semiconductors and 13% off for the holes of nine, which were mostly too light."}, "notes": ["A carrier's mass is the harmonic mean over directions.", "The distance to the next band is the least at one k-point, among the states within 0.1 eV of the edge.", "Real 4f levels, which are left out, can lie within the gap, and then take the place of a band edge.", "Coordinates of k are in the reciprocal axes of the conventional cell.", "The remaining notes are on the crystal's structure and ground state.", "Er is calculated as trivalent, with its 4f electrons held in the core, so their moment and levels are left out. Its PAW file is pslibrary's, regenerated with an added f projector that was set by agreement with VASP.", "r²SCAN puts Cu's and Ag's filled d levels too high, so such a compound's gap is typically 0.6 to 1.1 eV too narrow, and can close."], "values": {"electron_mass_mₑ": 0.53, "electron_masses_by_direction_mₑ": {"along a": 0.24, "along b": 1.1, "along c": 1.5}, "electron_density_of_states_mass_mₑ": 0.69, "effective_density_of_conduction_states_at_300_K_per_cm3": 1.5e+19, "conduction_bottom_at": "zone-boundary point k = (0, 1, 0)", "distance_to_the_next_conduction_band_eV": 0.0, "hole_mass_mₑ": 0.7, "hole_masses_by_direction_mₑ": {"along a": 0.33, "along c": 1.1, "along b": 2.8}, "hole_density_of_states_mass_mₑ": 0.92, "effective_density_of_valence_states_at_300_K_per_cm3": 2.2e+19, "valence_top_at": "Γ", "distance_to_the_next_valence_band_eV": 0.05}, "structure": {"cell": {"a": 4.079, "b": 14.421, "c": 16.991}, "sites": [["Rb", "4c", 0, 0.0612, 0.25], ["Er", "8f", 0, 0.1929, 0.5928], ["Cu", "4c", 0, 0.3423, 0.25], ["Cu", "8f", 0, 0.4174, 0.5301], ["Se", "4c", 0, 0.7554, 0.25], ["Se", "8f", 0, 0.1665, 0.0702], ["Se", "8f", 0, 0.4388, 0.1163]], "relaxed_in": "r²SCAN", "starting_structure": "a measured one from the Crystallography Open Database"}, "ground_state": {"method": "r²SCAN", "program": "our DFT code", "energy_above_hull_meV_per_atom": 1, "magnetic_order_without_4f_moments": "none"}, "run_times": {"this_property": ["Our DFT code, r²SCAN single point with band energies, 6 runs (22 atoms, 20 k-points): from 14 s (bands at 40 k-points) to 2.0 min (bands at 320 k-points) on 16 vCPUs (AMD EPYC), summing to 6.3 min.", "BoltzTraP2, band interpolation and Boltzmann transport (22 atoms, 12 bands, 466 irreducible k-points): 22 s on 4 vCPUs (Intel Xeon).", "Together these used 1.7 vCPU-hours."]}}